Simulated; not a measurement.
{"formula": "La2CuSiN", "space_group": "P2_1/m", "property": "Bader charges", "method": {"name": "r²SCAN, with Bader's analysis of the density", "program": "our DFT code", "known_error": "In our tests on over 100 crystals, our DFT code's and VASP's mean charges of an element differed by 0.01 e in the median, and by about 0.3 e at most, in perchlorates, where our DFT code's match a calculation with all the electrons."}, "notes": ["A Bader charge is not an oxidation state: in a salt it's usually smaller, and in an alloy it also counts how the atoms share the space.", "Our own script averages the atoms' charges, and gives any maximum of the density on a bond between two like atoms of a non-metal or metalloid to those atoms.", "Electrons between the atoms, as in an electride, count as an atom's unless the density has a maximum there."], "values": {"mean_charges_e": {"La": 1.63, "Cu": -0.29, "Si": -1.27, "N": -1.69}, "mean_basin_volumes_Å3": {"La": 22.3, "Cu": 16.3, "Si": 29.3, "N": 15.4}}, "structure": {"cell": {"a": 6.679, "b": 3.973, "c": 8.342, "beta": 107.62}, "sites": [["La", "2e", 0.2015, 0.25, 0.3873], ["La", "2e", 0.2152, 0.25, 0.962], ["Cu", "2e", 0.536, 0.25, 0.7515], ["Si", "2e", 0.669, 0.25, 0.302], ["N", "2e", 0.8449, 0.25, 0.835]], "relaxed_in": "r²SCAN", "starting_structure": "a calculated one from the Alexandria database"}, "ground_state": {"method": "r²SCAN", "program": "our DFT code", "energy_above_hull_meV_per_atom": 92, "magnetic_order": "none"}, "run_times": {"this_property": ["Our DFT code, r²SCAN single point with Bader charges (10 atoms, 420 k-points): 14 s on 16 vCPUs (Intel Xeon)."]}}